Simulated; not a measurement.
{"material": "amorphous Si₅₄Al₂₈Ge₁₈ oxide", "family": "silicate glasses and oxynitrides", "design": {"base": "Si", "second": "Al", "second_percent": 28, "third": "Ge", "third_percent": 18, "fourth": null, "fourth_percent": 0, "nitrogen": 0}, "nominal_atomic_percent": {"Al": 9.79, "Ge": 6.29, "O": 65.03, "Si": 18.88}, "method": "One cell of this glass, which learned potentials quenched from the melt and DFT then relaxed. One cell's values scatter about the glass's. Springs kept the hot anions from pairing. So fast a quench leaves more disorder than a real glass has, and the composition may really crystallise or unmix. VASP then calculated the cells in r²SCAN+rVV10 at one k-point, without spin. A cell counts as relaxed if no force is over 0.15 eV/Å. A learned potential proposes how the ions follow a strain or a field, and directions in which it slides are pinned. That can leave one cell's modulus a fifth too high. The moduli are Voigt's averages, an upper bound. Neighbours are counted within 1.32 times the cation's usual distance to its three nearest anions, and their means are over the cations. The mean bond length averages each kind of bond's median. The formation energy is from the elements' crystals and molecules, whose runs had their own cutoff and k-meshes, with no correction. The electrons' responses are plain r²SCAN's. The spectrum is of independent electrons on a finer mesh, with the empty bands raised by HSE06's shift. Tauc's line is fitted where α is 30,000 to 200,000 per cm, and no gap is given where it ends well below the cells' lowest transitions. The index is at 633 nm, from ε∞ in a finite field, with that spectrum's dispersion.", "check_against_measurements": {"summary": "Against measurements on dense films and bulk glasses of oxides and oxynitrides, this method's mean error, and its root-mean-square error in a change, were: density 1% low and 5% (45 cases); Young's modulus 18% low and 21% (29 cases); index 1% high and 3% (34 cases); dielectric constant κ 3% low and 37% (76 cases); Tauc gap 13% low and 23% (31 cases, and 1 with no value). Over amorphous materials of all sorts, they were 1% high and 2% for 50 bond lengths, and 1% high and 13% for 53 coordination numbers. No formation energy or thermal conductivity was compared.", "properties": {"density": {"bar": "met", "least_change_taken_as_resolved": "12%"}, "Young's modulus": {"bar": "missed, with an error in a change of 21% (23% among films), against a bar of 11% and 64% for predicting no change", "least_change_taken_as_resolved": "26%"}, "refractive index": {"bar": "missed, with an error in a change of 4.1% among films, against a bar of 3.5% and 19% for predicting no change", "least_change_taken_as_resolved": "7%"}, "dielectric constant κ": {"bar": "missed, with an error in a change of 37% (45% among films), against a bar of 15% and 90% for predicting no change", "least_change_taken_as_resolved": "57%"}, "Tauc gap": {"bar": "missed, with an error in a change of 23%, against a bar of 9% and 39% for predicting no change", "least_change_taken_as_resolved": "26%"}, "mean bond length": {"bar": "missed, with an error in a change of 2.7% among films, against a bar of 2% and 22% for predicting no change", "least_change_taken_as_resolved": "4%"}, "mean coordination number": {"bar": "missed, with an error in a change of 13% (15% among films), against a bar of 10% and 69% for predicting no change", "least_change_taken_as_resolved": "17%"}}}, "atoms_in_the_cell": {"Al": 10, "Ge": 7, "O": 67, "Si": 19}, "density_g_per_cm3": 2.639, "youngs_modulus_gpa": 69.636, "mean_coordination": 4.0, "mean_bond_length_angstrom": 1.683, "formation_energy_ev_per_atom": -2.74, "bulk_modulus_gpa": 43.733, "shear_modulus_gpa": 28.202, "failures": [], "structure_from_the_learned_potential": {"cubic_cell_side_angstrom": 11.454, "positions_angstrom": {"Al": [[3.611, 2.034, 8.954], [8.237, 9.045, 5.511], [1.01, 7.769, 8.346], [6.03, 11.045, 6.25], [10.297, 9.446, 3.478], [9.693, 10.803, 1.288], [1.302, 10.887, 4.182], [8.206, 6.954, 3.365], [3.019, 8.363, 3.693], [11.197, 9.654, 6.409]], "Ge": [[5.154, 10.774, 9.188], [8.164, 9.647, 10.145], [2.088, 4.782, 8.26], [5.665, 8.193, 7.235], [9.336, 5.06, 0.786], [7.903, 2.428, 4.246], [0.009, 3.308, 6.582]], "O": [[0.005, 8.148, 7.049], [10.893, 5.539, 0.147], [0.142, 0.539, 3.617], [5.673, 7.737, 8.878], [8.779, 9.871, 0.249], [2.831, 1.792, 10.475], [5.091, 9.926, 7.422], [2.394, 6.575, 7.738], [7.498, 5.989, 4.629], [6.591, 10.38, 10.051], [9.402, 1.186, 7.479], [2.022, 8.999, 8.998], [4.016, 5.656, 0.922], [5.325, 4.272, 5.164], [0.467, 11.094, 7.015], [5.435, 5.785, 3.055], [3.419, 3.686, 8.34], [0.858, 4.731, 7.008], [3.201, 2.683, 5.464], [7.054, 8.091, 2.826], [6.035, 6.494, 10.987], [7.18, 3.741, 3.408], [9.24, 10.411, 8.979], [3.9, 10.191, 10.245], [2.03, 9.829, 2.854], [8.93, 10.559, 2.95], [4.649, 7.136, 6.365], [3.417, 4.227, 3.268], [10.072, 4.927, 9.148], [1.891, 9.098, 0.262], [1.242, 4.782, 9.773], [7.143, 1.063, 3.476], [4.917, 0.8, 5.889], [11.131, 9.778, 1.842], [5.025, 1.005, 8.877], [2.555, 0.076, 5.103], [2.92, 6.839, 2.919], [9.415, 10.122, 6.377], [7.254, 8.24, 6.62], [8.988, 6.095, 2.098], [2.709, 1.056, 7.547], [8.175, 4.876, 10.923], [9.498, 3.361, 1.076], [9.766, 3.625, 6.57], [7.081, 10.319, 4.862], [0.958, 0.328, 9.555], [1.421, 0.119, 0.743], [9.591, 2.188, 4.022], [8.092, 7.927, 9.941], [10.076, 0.939, 1.063], [8.106, 3.261, 8.568], [2.982, 5.328, 5.584], [0.449, 2.204, 7.855], [0.158, 2.777, 2.386], [7.568, 2.401, 5.982], [2.444, 8.015, 5.331], [0.087, 9.669, 4.669], [4.632, 8.964, 3.677], [0.104, 7.098, 9.62], [9.238, 8.239, 4.259], [0.359, 2.341, 11.261], [7.424, 5.748, 8.722], [3.562, 7.522, 10.582], [6.273, 10.4, 2.259], [4.967, 8.242, 1.17], [7.272, 11.255, 7.393], [0.5, 2.765, 5.014]], "Si": [[1.426, 1.168, 10.897], [2.831, 8.955, 10.36], [3.367, 1.148, 5.936], [6.844, 6.932, 9.666], [1.297, 10.081, 1.364], [5.705, 8.848, 2.48], [8.656, 2.617, 7.182], [7.332, 10.949, 3.321], [4.64, 6.97, 0.197], [3.063, 6.816, 6.193], [8.833, 11.14, 7.602], [11.184, 2.079, 3.772], [8.481, 4.666, 9.335], [3.733, 4.083, 4.868], [6.366, 4.98, 4.123], [11.29, 5.601, 10.035], [3.884, 5.621, 2.535], [10.766, 2.377, 1.05], [1.069, 0.721, 7.991]]}}, "structure_relaxed_by_dft": {"cubic_cell_side_angstrom": 11.448, "positions_angstrom": {"Al": [[3.616, 2.04, 8.955], [8.235, 9.036, 5.507], [1.012, 7.771, 8.337], [6.029, 11.04, 6.246], [10.293, 9.431, 3.475], [9.685, 10.799, 1.296], [1.302, 10.881, 4.174], [8.201, 6.949, 3.373], [3.002, 8.361, 3.687], [11.187, 9.648, 6.405]], "Ge": [[5.156, 10.766, 9.187], [8.171, 9.63, 10.134], [2.099, 4.785, 8.261], [5.663, 8.189, 7.232], [9.332, 5.064, 0.787], [7.902, 2.434, 4.239], [0.018, 3.315, 6.58]], "O": [[11.435, 8.143, 7.054], [10.903, 5.522, 0.162], [0.155, 0.55, 3.613], [5.676, 7.745, 8.878], [8.786, 9.869, 0.245], [2.824, 1.803, 10.47], [5.085, 9.923, 7.415], [2.396, 6.583, 7.738], [7.473, 5.99, 4.631], [6.593, 10.359, 10.048], [9.406, 1.186, 7.457], [2.027, 9.006, 8.974], [3.993, 5.642, 0.912], [5.312, 4.25, 5.151], [0.464, 11.084, 7.014], [5.401, 5.777, 3.055], [3.429, 3.686, 8.328], [0.863, 4.741, 7.013], [3.186, 2.676, 5.475], [7.049, 8.091, 2.843], [6.021, 6.471, 10.97], [7.176, 3.748, 3.397], [9.244, 10.4, 8.964], [3.903, 10.184, 10.252], [2.029, 9.816, 2.848], [8.923, 10.539, 2.953], [4.653, 7.127, 6.354], [3.383, 4.219, 3.271], [10.081, 4.933, 9.151], [1.884, 9.098, 0.249], [1.254, 4.766, 9.776], [7.148, 1.062, 3.473], [4.917, 0.799, 5.881], [11.124, 9.773, 1.848], [5.026, 1.006, 8.879], [2.551, 0.063, 5.107], [2.892, 6.84, 2.904], [9.411, 10.119, 6.362], [7.256, 8.241, 6.625], [8.98, 6.102, 2.098], [2.712, 1.049, 7.549], [8.175, 4.892, 10.911], [9.481, 3.364, 1.08], [9.767, 3.632, 6.556], [7.072, 10.308, 4.863], [0.959, 0.322, 9.555], [1.42, 0.127, 0.749], [9.592, 2.186, 4.024], [8.097, 7.907, 9.94], [10.066, 0.943, 1.09], [8.129, 3.259, 8.568], [2.985, 5.323, 5.592], [0.459, 2.204, 7.851], [0.161, 2.794, 2.38], [7.563, 2.409, 5.977], [2.443, 8.016, 5.33], [0.085, 9.669, 4.665], [4.619, 8.956, 3.672], [0.135, 7.094, 9.629], [9.235, 8.23, 4.257], [0.339, 2.336, 11.246], [7.423, 5.744, 8.701], [3.553, 7.514, 10.565], [6.264, 10.391, 2.253], [4.964, 8.219, 1.168], [7.268, 11.245, 7.39], [0.511, 2.777, 5.009]], "Si": [[1.422, 1.172, 10.894], [2.829, 8.951, 10.343], [3.364, 1.139, 5.939], [6.841, 6.92, 9.658], [1.295, 10.076, 1.358], [5.696, 8.839, 2.479], [8.66, 2.621, 7.172], [7.324, 10.938, 3.321], [4.628, 6.954, 0.188], [3.063, 6.814, 6.192], [8.832, 11.134, 7.589], [11.185, 2.089, 3.766], [8.488, 4.671, 9.324], [3.715, 4.071, 4.869], [6.346, 4.977, 4.116], [11.303, 5.596, 10.042], [3.848, 5.609, 2.527], [10.752, 2.382, 1.05], [1.073, 0.716, 7.989]]}}, "run_times": ["melt and quench on the learned potential PET-MAD-S 1.6 (with VASP's single points, to correct its pressure), 6 runs (100 to 103 atoms): 5,729 to 6,332 s each on 4 vCPUs (AMD EPYC, Intel Xeon).", "r²SCAN+rVV10 relaxation in VASP, 6 runs (100 to 103 atoms): 476 to 1,027 s each on 16 vCPUs (AMD EPYC, Intel Xeon).", "r²SCAN response to a field in VASP, 4 runs (100 to 103 atoms): 1,448 to 2,061 s each on 16 vCPUs (AMD EPYC, Intel Xeon).", "r²SCAN+rVV10 force constants in VASP, 4 runs (100 to 103 atoms): 799 to 1,580 s each on 16 vCPUs (AMD EPYC).", "r²SCAN+rVV10 elastic constants in VASP, 6 runs (100 to 103 atoms): 1,508 to 4,132 s each on 16 vCPUs (AMD EPYC, Intel Xeon).", "HSE06 levels in VASP, 4 runs (100 to 103 atoms): 145 to 258 s each on 16 vCPUs (AMD EPYC, Intel Xeon).", "r²SCAN optical spectrum in VASP, 4 runs (100 to 103 atoms): 367 to 775 s each on 16 vCPUs (AMD EPYC).", "r²SCAN response to a field in VASP (again, by damped steps, as the Born charges had missed their sum rule) (100 atoms): 2,819 s on 16 vCPUs (AMD EPYC)."]}